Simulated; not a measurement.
{"step": "CH3NH2* → CH3NH* + H*", "face": "Al₃Sc(111)", "about": "Part of a network of reactions for the thermal atomic layer deposition of Al3Sc on itself. The slab was cut from the crystal at rev-vdW-DF2's lattice (a = 4.094 Å), and is 7.3 Å thick, with its lowest 50% of atoms held and Al and Sc outermost. In rev-vdW-DF2 it had the lowest surface energy of 9 endings of 5 low-index faces that aren't polar, each in its smallest cell, at chemical potentials midway between those of the film's equilibria with its two neighbouring solids. In rev-vdW-DF2's tests of this slab with Cl, CO and an adatom, a finer k-mesh than the energies' moved an energy of adsorption by up to 0.03 eV (2.3%), a wider cell (where the site was the same) by 0.04 eV (2.8%), and more held layers by 0.11 eV (7.6%), where the percentages are of those energies' mean size.", "method": "Plane-wave PAW DFT in our DFT code. rev-vdW-DF2 made the structures and vibrations, from starts that learned potentials proposed, and r²SCAN+rVV10, optB88-vdW and RPBE are single points on those structures. optB88-vdW is close kin to rev-vdW-DF2, so their agreement shows little, and RPBE has no dispersion, so it binds large fragments too weakly. A star marks what is adsorbed. Each fragment is alone in its cell on a clean face, where a film that grows is crowded and rough. Energies are electronic, with no zero-point energy unless they say so. The slab is Al48Sc16, with its lowest 32 atoms held, in a cell of 1.16 nm² by 25 Å, with a dipole correction. Its k-mesh is 2×2 shifted for structures and 3×3 shifted for energies, which are extrapolated from a Gaussian smearing of 0.2 eV. Each energy had a search for lower electronic states. rev-vdW-DF2's also tested for a magnet, and the other methods have spin only where it found one. Wavenumbers are with the slab held still, so by the reduced mass the stretch of a bond to one of its atoms is too low, by up to about half where that atom is much the lighter. Reactants and products are each at their lowest found, and apart, from runs that aren't among those timed here. Free molecules and solids were relaxed in rev-vdW-DF2 too, in cells and meshes of their own, and each method has one cutoff for them and the slab. Atoms count as bonded within 1.22 times the sum of their covalent radii plus 0.1 Å, and hollows of different stacking aren't told apart.", "search": "The learned potential PET-MAD began 18 scans and 40 guesses with the bonds half made, and refined the lowest, which it also tried at 24 other places. Another learned potential climbed from 32 copies of the lowest tops. DFT tried 4 of the lowest paths, and a lower one may exist. Moves between sites and conformers are taken to be faster than the step. One calculator jumped between all these structures, which is the likely cause of any warning on its trajectory's energy.", "known_errors": ["Against 15 barriers of small molecules on Ru, Rh, Ir and NiAl, derived from measurements (three are those of functionals that match molecular beams, one of them RPBE), the mean absolute error was 0.41 eV (46% of the mean size) in rev-vdW-DF2, 0.50 (55%) in r²SCAN+rVV10, 0.35 (39%) in optB88-vdW and 0.16 (18%) in RPBE. On average rev-vdW-DF2 put the 7 from the gas 0.56 eV (77%) too low, the 5 splittings on the surface 0.29 eV (31%) too low and the 3 recombinations 0.28 eV (22%) too high. In rev-vdW-DF2, 29 differences between them of over 0.2 eV (0.87 on average) were 58% off, and 86% had the right sign. So rev-vdW-DF2 missed our pass mark (0.2 eV and 25%, with differences under 50% off and 85% right in sign). RPBE met it. Trends between faces are barely tested. No measured case had a halogen, a precursor or a large ligand, or was on Mo or a silicide.", "A random 162 steps were searched again on PET-MAD alone, about three times as hard and from another seed. In rev-vdW-DF2 its top was over 0.1 eV lower (about 14% of a typical barrier) in 24, and that much higher in 11. Only 10 of the lower ones were converged saddles that lead to the products, and those were at most 0.5 eV lower.", "As a test of the program alone, VASP made r²SCAN+rVV10 single points on the same structures for 1099 steps of smaller fragments without spin. Its barriers differed from our DFT code's by a mean 0.004 eV (0.6% of their mean size), and by at most 0.03."], "outcome": "The top is a saddle that was converged on DFT's forces, with a negative curvature along its mode. DFT relaxations from its two sides gave the structures before and after it. Those could stop at 0.05 eV/Å, so either may be a shelf and no true minimum.", "top_above_the_reactants_eV": {"rev-vdW-DF2": 1.17, "r²SCAN+rVV10": 1.28, "optB88-vdW": 1.16, "RPBE": 1.27, "range": "0.12 eV, 10% of their mean size (0.12 eV without RPBE)"}, "top_above_the_free_molecule_eV": {"rev-vdW-DF2": 0.0, "r²SCAN+rVV10": 0.05, "optB88-vdW": -0.03, "RPBE": 0.62, "range": "0.65 eV, 371% of their mean size (0.08 eV without RPBE)", "signs": "too near zero to tell"}, "reaction_energy_eV": {"rev-vdW-DF2": -0.32, "r²SCAN+rVV10": -0.36, "optB88-vdW": -0.37, "RPBE": -0.08, "range": "0.29 eV, 103% of their mean size (0.05 eV without RPBE)", "signs": "agree"}, "rates": {"about": "By transition-state theory, at kT/h over the highest in free energy of the top and the two sides, with no tunnelling, diffusion or count of equivalent paths. Where two fragments meet, a constant is per site, and is to be multiplied by both coverages. The adsorbate's atoms vibrate harmonically on a rigid slab, with imaginary modes and those under 50 cm⁻¹ raised to that, which understates the entropy of what is loosely bound.", "°C": [200, 300, 400], "forward": {"rev-vdW-DF2_zero_point_change_to_the_top_eV": -0.25, "rev-vdW-DF2_prefactor_over_the_top_at_300_°C_per_s": "9.1e+12", "log10_rate_constant_per_s": {"rev-vdW-DF2": [3.1, 4.9, 6.2], "r²SCAN+rVV10": [1.9, 3.9, 5.3], "optB88-vdW": [3.1, 4.9, 6.2], "RPBE": [2.0, 4.0, 5.4], "range": [1.2, 1.0, 0.9], "range_without_RPBE": [1.2, 1.0, 0.9]}}, "backward": {"rev-vdW-DF2_zero_point_change_to_the_top_eV": -0.07, "rev-vdW-DF2_prefactor_over_the_top_at_300_°C_per_s": "6.9e+13", "log10_rate_constant_per_s": {"rev-vdW-DF2": [-1.3, 1.4, 3.3], "r²SCAN+rVV10": [-2.9, 0.1, 2.2], "optB88-vdW": [-1.8, 1.0, 3.0], "RPBE": [0.1, 2.6, 4.3], "range": [3.0, 2.5, 2.1], "range_without_RPBE": [1.6, 1.3, 1.1]}}, "from_the_gas": {"about": "Of an ideal gas that is trapped at every collision, and then either leaves or takes this step, on 15 sites a nm².", "collisions_per_site_and_s_at_10_Pa": [14000.0, 13000.0, 12000.0], "log10_chance_per_collision": {"rev-vdW-DF2": [-1.6, -1.7, -1.8], "r²SCAN+rVV10": [-2.0, -2.1, -2.1], "optB88-vdW": [-1.3, -1.5, -1.6], "RPBE": [-8.2, -7.2, -6.4], "range": [6.9, 5.7, 4.8], "range_without_RPBE": [0.7, 0.6, 0.5]}}}, "in_rev-vdW-DF2": {"apart": {"CH3NH2*": "N to 1 Sc", "CH3NH*": "N to 1 Al and 1 Sc", "H*": "H to 2 Al and 1 Sc"}, "along_the_path": {"before": {"eV_against_the_top_on_the_structures_mesh": -1.19, "parting_N5–H6_Å": 1.03, "bonded": "N to 1 Sc"}, "top": {"eV_against_the_top_on_the_structures_mesh": 0.0, "parting_N5–H6_Å": 1.6, "bonded": "N to 1 Sc; H to 1 Al and 1 Sc"}, "after": {"eV_against_the_top_on_the_structures_mesh": -1.42, "parting_N5–H6_Å": 3.36, "bonded": "N to 1 Al and 1 Sc; H to 2 Al and 1 Sc"}}, "at_the_top": {"bonds_to_the_slab_Å": {"N5–Sc(s)": [2.1], "H6–Al(s)": [1.9], "H6–Sc(s)": [2.0]}, "own_bonds_Å": {"C1–H2": 1.11, "C1–H3": 1.1, "C1–H4": 1.1, "C1–N5": 1.46, "N5–H7": 1.03}, "bader_charge_e": -0.79, "bader_charges_e": {"C1": 0.34, "H2": 0.0, "H3": 0.01, "H4": -0.0, "N5": -1.06, "H6": -0.42, "H7": 0.34}, "work_function_eV": {"clean": 4.43, "with_it": 4.05}, "d_band_centre_of_the_bonded_atoms_when_clean_eV": 1.95, "largest_move_of_a_slab_atom_Å": 0.26, "wavenumbers_cm-1": "973i 58 67 88 171 251 361 461 729 1009 1038 1063 1222 1301 1388 1427 1438 2890 2939 2984 3366", "structure_Å": "C1 0.00 0.00 3.19; H2 -0.41 -0.87 3.73; H3 0.47 0.66 3.94; H4 -0.84 0.55 2.74; N5 0.96 -0.38 2.16; H6 0.33 -1.58 1.32; H7 1.73 -0.91 2.58; Sc(s) 1.00 -0.17 0.07; Al(s) -0.48 -2.68 -0.01"}}, "notes": ["No barrier was sought between the gas and its adsorbed state."], "run_times": ["a search for a fragment's poses with the learned potential PET-MAD (71 atoms): 135 s on 16 vCPUs (AMD EPYC).", "a search for a step's saddles with the learned potential PET-MAD (71 atoms): 1,351 s on 16 vCPUs (AMD EPYC).", "rev-vdW-DF2 search for a saddle and its ends in our DFT code, with the learned potential PET-MAD choosing the steps, 2 runs (71 atoms): 280 to 765 s each on 16 vCPUs (AMD EPYC, Intel Xeon).", "rev-vdW-DF2 relaxation of a slab in our DFT code (64 atoms): 17 s on 16 vCPUs (AMD EPYC).", "rev-vdW-DF2 single point on a slab in our DFT code, with a search for lower electronic states, 3 runs (64 to 71 atoms): 14 to 178 s each on 16 vCPUs (AMD EPYC).", "r²SCAN+rVV10 single point on a slab in our DFT code, with a search for lower electronic states, 2 runs (64 to 71 atoms): 59 to 106 s each on 16 vCPUs (AMD EPYC).", "optB88-vdW single point on a slab in our DFT code, with a search for lower electronic states, 2 runs (64 to 71 atoms): 23 to 41 s each on 16 vCPUs (AMD EPYC).", "RPBE single point on a slab in our DFT code, with a search for lower electronic states, 2 runs (64 to 71 atoms): 12 to 23 s each on 16 vCPUs (AMD EPYC).", "searches for saddles and their ends with a learned potential, and not DFT (71 atoms): 10 s on one shared H100.", "rev-vdW-DF2 force constants of an adsorbate by finite differences in our DFT code, 2 runs (71 atoms): 185 to 313 s each on 16 vCPUs (AMD EPYC)."]}